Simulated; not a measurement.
{"formula": "Fe7Pd6", "space_group": "Pbam", "property": "relaxed structure and formation energy", "method": {"name": "r²SCAN", "program": "dft", "known_error": "On magnetic metals in our tests, it missed measured formation enthalpies by 0.08 eV per atom and volumes by 2% on average. Its competing phases and elements may have used any of our builds. Put on one zero, their energies agreed within 0.13 meV per atom in nine of ten, but about one magnetic run in fifty ended in another state."}, "notes": ["A learned potential took the relaxation's first steps, and DFT finished it. No distortion of lower symmetry was looked for, except any that an order of spins or orbitals brings, so the crystal may be unstable against one.", "The hull is built from a list of measured and predicted phases of these elements, in the same method. Most of those were relaxed by a learned potential and then loosely by DFT, which in a few left the potential's cell as it was.", "In our tests the cohesive energies of 22 transition metals missed by 0.4 eV per atom on average, and a compound carries its elements' errors in proportion.", "The states at the Fermi level are averaged over about 0.1 eV.", "A label such as Fe1 counts that element's sites, in the structure's order.", "The formation energy is relative to ferromagnetic bcc Fe and fcc Pd (ferromagnetic in r²SCAN, unlike the real metal; the moments lower that metal by about 10 meV per Pd atom).", "Our list of phases has no other structure of this formula, so none was compared.", "r²SCAN puts the magnetic metals Cr, Fe and Co too low in energy beside many of their compounds, so one that has been made can seem unstable, most of all where that element is among its competing phases. In our tests, the formation energies of CoSb, Co₂P, Zr₂Co, HfCo₂, FeGe, FeSi and Cr₃Si lay about 0.1 to 0.2 eV per atom above measured ones, but those of Pt's alloys with Cr or Fe (CrPt₃, FePt, FePt₃ and Fe₃Pt) lay about as far below.", "r²SCAN can give a metal moments that are too large, or that the real one lacks, and can choose the wrong order."], "values": {"formation_energy_eV_per_atom": -0.053, "energy_above_hull_meV_per_atom": 63, "cohesive_energy_eV_per_atom": 4.46, "band_gap_eV": 0.0, "states_at_fermi_level_per_eV_per_atom": 0.45, "unenhanced_sommerfeld_coefficient_mJ_per_K2_per_mol_of_atoms": 1.06, "density_g_per_cm3": 9.72, "volume_Å3_per_atom": 13.52, "magnetic_order": "ferromagnetic", "kind_of_order_is_decided_in_this_method": true, "net_moment_μB_per_formula_unit": 22.27, "dimensions_of_bonding": 3, "is_polar": false, "nearest_neighbours_Å": {"Fe–Fe": 2.4, "Pd–Pd": 2.51, "Fe–Pd": 2.63}, "neighbours": {"Fe1": "6 Fe (2 at 2.44 and 4 at 2.46 Å) and 6 Pd (2 at 2.66 and 4 at 2.83 Å) [icosahedron]", "Fe2": "5 Fe (2 at 2.41, 2 at 2.43 and 1 at 2.44 Å) and 7 Pd at 2.65 to 2.97 Å [icosahedron]", "Fe3": "5 Fe at 2.40 to 2.50 Å and 7 Pd at 2.63 to 2.92 Å [icosahedron]", "Pd1": "8 Fe at 2.66 to 2.78 Å and 7 Pd at 2.79 to 3.09 Å", "Pd2": "8 Pd (2 at 2.51 to 2.71 and 6 at 3.08 to 3.17 Å) and 6 Fe (2 at 2.63, 2 at 2.64 and 2 at 2.65 Å)", "Pd3": "10 Fe at 2.71 to 2.97 Å and 6 Pd at 2.71 to 3.17 Å"}, "lowest_mixture_of_other_formulas": [{"formula": "FePd2", "space_group": "I4/mmm", "share_of_atoms": 0.508, "formation_energy_eV_per_atom": -0.161, "structure_is_from": "Alexandria"}, {"formula": "Fe3Pd", "space_group": "P4/nmm", "share_of_atoms": 0.492, "formation_energy_eV_per_atom": -0.07, "structure_is_from": "our own calculations"}], "energy_above_that_mixture_meV_per_atom": 63}, "structure": {"cell": {"a": 7.924, "b": 9.066, "c": 4.894}, "sites": [["Fe", "2a", 0, 0, 0], ["Fe", "4g", 0.0856, 0.2591, 0], ["Fe", "8i", 0.1629, 0.8152, 0.255], ["Pd", "4g", 0.1682, 0.5458, 0], ["Pd", "4h", 0.0467, 0.3675, 0.5], ["Pd", "4h", 0.1514, 0.0825, 0.5]], "relaxed_in": "r²SCAN", "before_relaxation": {"source": "a calculated one from the Open Quantum Materials Database", "space_group": "Pbam", "cell": {"a": 7.968, "b": 9.126, "c": 4.858}, "sites": [["Fe", "2a", 0, 0, 0], ["Fe", "4g", 0.0892, 0.2573, 0], ["Fe", "8i", 0.1594, 0.815, 0.2538], ["Pd", "4g", 0.1672, 0.5456, 0], ["Pd", "4h", 0.0503, 0.3683, 0.5], ["Pd", "4h", 0.151, 0.083, 0.5]]}}, "run_times": {"relaxation_and_ground_state": ["The learned potential PET-OMat, first guess at the structure, which DFT may not use (26 atoms): 12 s on 4 vCPUs (AMD EPYC).", "r²SCAN single point (26 atoms, 45 k-points, spin-polarised): 65 s on 4 vCPUs (Intel Xeon).", "r²SCAN single point, 20 runs: from 15 s (26 atoms, 144 k-points, light settings) to 1.9 min (52 atoms, 128 k-points, spin-polarised) on 16 vCPUs, summing to 17 min.", "r²SCAN relaxation, 3 runs (spin-polarised): from 48 s (26 atoms, 108 k-points, 7 steps) to 1.7 min (52 atoms, 54 k-points, 5 steps) on 16 vCPUs (AMD EPYC), summing to 3.6 min.", "r²SCAN single point (26 atoms, 144 k-points, spin-polarised, light settings): 1.8 min on 16 vCPUs (AMD EPYC).", "r²SCAN single point with band energies (26 atoms, 240 k-points, bands at 142 k-points, spin-polarised): 1.8 min on 16 vCPUs (AMD EPYC).", "Together these used 6.5 vCPU-hours."]}}